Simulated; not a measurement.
{"formula": "ScSeS", "space_group": "P-1", "property": "large polarons", "method": {"name": "r²SCAN, by Fröhlich's model and Feynman's solution of it, from the band masses, the Born charges and the vibrations at Γ", "program": "dft", "known_error": "In our tests on six simple semiconductors and halides, the electrons' coupling lay within 20% of the value that follows from measurements in five (listed by Devreese, arXiv:cond-mat/0004497) and was half of it in CuCl (whose measured phonon we took from memory), and holes, edges of d or f bands and compounds of Pb, Bi or Po weren't tested."}, "notes": ["Spin–orbit coupling is left out. Where an edge is made of the levels of Se, other than s levels, it can change that carrier's mass severalfold, and the other values change with the mass.", "Masses are in electron masses, at the polar phonons' energy from each band edge, and α is the Fröhlich coupling. The model leaves out short-range forces, which can trap a carrier whatever its α.", "Here k is in the reciprocal vectors of the cell that is given.", "The remaining notes are on the crystal's structure and ground state.", "The gap in r²SCAN is typically 20 to 30% too narrow, by our tests."], "caution": "Some of these results are doubtful; see the notes after them.", "values": {"electron_frohlich_coupling": null, "electron_polaron_binding_meV": null, "electron_polaron_mass_m_e": null, "hole_frohlich_coupling": 0.828, "hole_polaron_binding_meV": 29, "hole_polaron_mass_m_e": 0.47, "mean_longitudinal_polar_phonon_meV": 35}, "structure": {"cell": {"a": 3.892, "b": 5.166, "c": 6.981, "alpha": 70.28, "beta": 77.33, "gamma": 87.69}, "sites": [["Sc", "2i", 0.2078, 0.1741, 0.1787], ["Se", "2i", 0.3939, 0.7741, 0.5253], ["S", "2i", 0.2039, 0.7188, 0.0767]], "relaxed_in": "r²SCAN", "starting_structure": "a calculated one from the Alexandria database"}, "ground_state": {"method": "r²SCAN", "program": "dft", "energy_above_hull_meV_per_atom": 67, "magnetic_order": "none"}, "notes_on_the_results": {"notes": ["ε∞ is 9.53 and ε₀ is 19.4, and 1/ε∞ − 1/ε₀, as a mean over directions, is 0.0546. The longitudinal polar modes that screen most lie between 16 and 44 meV.", "Electrons, at the zone-boundary point k = (0.5, 0.5, 0.5): the conductivity mass is 0.48, and α uses ⟨√m⟩² = 0.93. Summed over the polar modes, α is 1.15, and with a mean phonon of 35 meV the length √(ħ/2mω) is 10.8 Å. The polaron is bound by 41.1 meV, and its mass is 0.66. With the band's anisotropy, the coupling is taken to add to the polaron's mass as α = 1.76 would in a round band. By direction and band, the masses run from about 0.18 to 7.7 or more, so one mass stands for them only roughly. None of these numbers for the electrons counts as a value, since in r²SCAN another valley at a point near k = (−0.09, 0.53, 0.17), or a flat stretch of the band, lies within 0.05 eV of their edge, and the model leaves that out.", "Holes, at a point near k = (0.18, 0.47, 0.38): the conductivity mass is 0.39, and α uses ⟨√m⟩² = 0.51. Summed over the polar modes, α is 0.83, and with a mean phonon of 35 meV the length √(ħ/2mω) is 14.6 Å. The polaron is bound by 29.4 meV, and its mass is 0.47. With the band's anisotropy, the coupling is taken to add to the polaron's mass as α = 1.06 would in a round band. By direction and band, the masses run from about 0.17 to 2.7 or more, so one mass stands for them only roughly.", "With so narrow a calculated gap, ε∞ and a light band's mass can be far off, and the polarons' values with them."]}, "run_times": {"this_property": ["r²SCAN DFPT Γ-point phonons, permittivity and Born charges with their ground state (6 atoms, 200 k-points, 693-point k-mesh for the density and further k-points of its own for the field's response): 1.9 min on 16 vCPUs (AMD EPYC).", "r²SCAN single point with band energies, 6 runs (6 atoms, 72 k-points): from 7 s (bands at 1 k-point) to 14 s (bands at 189 k-points) on 4 vCPUs (AMD EPYC), summing to 60 s.", "r²SCAN single point with band energies (6 atoms, 72 k-points, bands at 393 k-points): 8 s on 16 vCPUs (AMD EPYC).", "Together these used 36 vCPU-minutes."]}}